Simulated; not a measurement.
{"formula": "Ba2YGaS5", "space_group": "Cmc2_1", "property": "effective masses", "method": {"name": "r²SCAN+rVV10 without spin–orbit coupling or phonons, as the bare bands' conductivity masses, averaged over each edge's carriers at 300 K", "program": "The DFT code and BoltzTraP2 26.3.1", "known_error": "In our tests against HSE06 with spin–orbit coupling, r²SCAN's mean masses were 8% off for the electrons of 12 semiconductors and 13% off for the holes of nine, which were mostly too light."}, "notes": ["A carrier's mass is the harmonic mean over directions.", "The distance to the next band is the least at one k-point, among the states within 0.1 eV of the edge.", "The remaining notes are on the crystal's structure and ground state.", "The gap in r²SCAN+rVV10 is typically 20 to 30% too narrow, by our tests."], "caution": "The crystal's structure or ground state is in some doubt; see the notes after the results.", "structure": {"cell": {"a": 4.029, "b": 18.018, "c": 12.892}, "sites": [["Ba", "4a", 0, 0.1187, 0], ["Ba", "4a", 0, 0.1297, 0.3578], ["Y", "4a", 0, 0.2034, 0.6577], ["Ga", "4a", 0, 0.4435, 0.2584], ["S", "4a", 0, 0.0424, 0.6608], ["S", "4a", 0, 0.2967, 0.0191], ["S", "4a", 0, 0.3185, 0.3067], ["S", "4a", 0, 0.3482, 0.6766], ["S", "4a", 0, 0.4978, 0.9095]], "relaxed_in": "r²SCAN+rVV10", "starting_structure": "a calculated one from the Alexandria database"}, "values": {"electron_mass_mₑ": 0.38, "electron_masses_by_direction_mₑ": {"along a": 0.19, "along c": 0.55, "along b": 1.3}, "electron_density_of_states_mass_mₑ": 0.47, "effective_density_of_conduction_states_at_300_K_per_cm3": 8.1e+18, "conduction_bottom_at": "Γ", "distance_to_the_next_conduction_band_eV": 0.3, "hole_mass_mₑ": 1.4, "hole_masses_by_direction_mₑ": {"along b": 0.85, "along a": 1.9, "along c": 2.3}, "hole_density_of_states_mass_mₑ": 1.9, "effective_density_of_valence_states_at_300_K_per_cm3": 6.4e+19, "valence_top_at": "Γ", "distance_to_the_next_valence_band_eV": 0.0}, "ground_state": {"method": "r²SCAN+rVV10", "program": "dft", "energy_above_hull_meV_per_atom": 21, "magnetic_order": "none"}, "notes_on_the_results": {"notes": ["The remaining notes are on the crystal's structure and ground state.", "The crystal lies 21 meV per atom above another structure of this formula, one built by analogy with a form of Ba₂YGaSe₅, in space group P-1."]}, "run_times": {"this_property": ["r²SCAN+rVV10 single point with band energies, 6 runs (18 atoms, 20 k-points): from 15 s (bands at 28 k-points) to 72 s (bands at 320 k-points) on 16 vCPUs (AMD EPYC), summing to 3.8 min.", "BoltzTraP2, band interpolation and Boltzmann transport (18 atoms, 9 bands, 428 irreducible k-points): 10 s on 4 vCPUs (Intel Xeon).", "Together these used 61 vCPU-minutes."]}}